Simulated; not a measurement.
{"formula": "K3VO3Se", "space_group": "R3c", "property": "band gap", "method": {"name": "HSE06, without phonons or spin–orbit coupling, but for the values that name the coupling", "program": "dft"}, "notes": ["Coordinates of k are in the reciprocal axes of the conventional cell."], "structure": {"cell": {"a": 9.579, "c": 13.459}, "sites": [["K", "18b", 0.0031, 0.3169, 0], ["V", "6a", 0, 0, 0.2873], ["O", "18b", 0.0059, 0.1708, 0.8252], ["Se", "6a", 0, 0, 0.1096]], "relaxed_in": "r²SCAN", "starting_structure": "a calculated one, made by putting other elements into a structure from the Materials Project or the Crystallography Open Database and relaxing it with the learned potential PET-OMat"}, "values": {"band_gap_eV": 4.25, "gap_type": "direct", "valence_top_at": "Γ", "conduction_bottom_at": "Γ", "least_direct_gap_eV": 4.25, "band_gap_with_spin_orbit_eV": 4.16}, "ground_state": {"method": "r²SCAN", "program": "dft", "energy_above_hull_meV_per_atom": 0, "band_gap_eV": 3.35, "magnetic_order": "none"}, "notes_on_the_results": {"notes": ["The valence bands are as high at the zone-boundary point k = (0, 0.5, 1), to within 0.01 eV.", "The gap with spin–orbit coupling is HSE06's, less the 0.09 eV that the coupling takes from the gap in r²SCAN on this structure."], "on_the_method": {"known_error": "In our tests on 35 oxides of early transition metals to which it gave over 4 eV, HSE06's gap was always wider than the measured one, mostly an edge of absorption, by 1.0 eV on average."}}, "run_times": {"this_property": ["HSE06 single point with band energies (16 atoms, 3×3×3 k-mesh, bands at 4 k-points): 71 s on 16 vCPUs (Intel Xeon).", "r²SCAN+SOC single point with band energies (16 atoms, 32 k-points, with a search for the band edges over many further k-points): 66 s on 16 vCPUs (Intel Xeon).", "Together these used 37 vCPU-minutes.", "Of these, the runs added for a study of the band edges with spin–orbit coupling (methods run: r²SCAN+SOC) used 18 vCPU-minutes.", "A calculation may also rest on runs that weren't added for it."]}}